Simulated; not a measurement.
{"formula": "Ag3Sb", "space_group": "Pmm2", "property": "band gap", "method": {"name": "HSE06, without phonons or spin–orbit coupling, but for the values that name the coupling", "program": "dft", "known_error": "In our tests HSE06 closed several narrow gaps, of up to 0.3 eV, and an optical one of 0.75 eV. A zero can also be false where the real crystal has a lower symmetry."}, "notes": ["The remaining notes are on the crystal's structure and ground state.", "A real form can lie above another if it is made at high pressure or temperature. DFT can also misrank two forms, as r²SCAN puts rutile above anatase, and hcp Co above bcc."], "structure": {"cell": {"a": 3.261, "b": 4.681, "c": 5.165}, "sites": [["Ag", "1a", 0, 0, 0], ["Ag", "1b", 0, 0.5, 0.329], ["Ag", "1c", 0.5, 0, 0.4712], ["Sb", "1d", 0.5, 0.5, 0.82]], "relaxed_in": "r²SCAN", "starting_structure": "a calculated one from the Materials Project"}, "values": {"band_gap_eV": 0.0, "band_gap_with_spin_orbit_eV": 0.0}, "measured": ["Measured on Ag3Sb (phase not stated): band gap 0 eV (metallic, no gap)."], "ground_state": {"method": "r²SCAN", "program": "dft", "energy_above_hull_meV_per_atom": 115, "band_gap_eV": 0.0, "band_gap_with_spin_orbit_eV": 0.0, "magnetic_order": "none"}, "notes_on_the_results": {"notes": ["When HSE06 is made self-consistent with spin–orbit coupling, there is still no gap.", "The remaining notes are on the crystal's structure and ground state.", "Another structure of this formula, a measured one (COD 1510041) in space group Pmmn, lies 70 meV per atom below the crystal."]}, "run_times": {"this_property": ["HSE06 single point with band energies (4 atoms, 250 k-points, bands at 11 k-points): 1.8 min on 16 vCPUs (AMD EPYC).", "r²SCAN+SOC single point with band energies (4 atoms, 350 k-points, with a search for the band edges over many further k-points): 15 s on 16 vCPUs (AMD EPYC).", "HSE06+SOC single point with band energies (4 atoms, 250 k-points, bands at 4 k-points): 4.8 min on 16 vCPUs (AMD EPYC).", "Together these used 1.8 vCPU-hours."]}}